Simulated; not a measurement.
{"formula": "Ni2SbAs", "space_group": "Pbcm", "property": "plasma frequency and Fermi velocity", "method": {"name": "r²SCAN", "program": "The DFT code and BoltzTraP2 26.3.1", "known_error": "In our tests on 28 metals, its plasma frequencies missed the measured ones by 13% in the median and were mostly too high, most of all in the magnets Fe and FeSn, at 1.7 and 2.6 times the measured."}, "notes": ["BoltzTraP2 interpolated the bands from 6729 irreducible k-points. The sums over the Fermi surface are at 300 K, without spin–orbit coupling. The plasma frequency is Drude's, unscreened. All electrons are taken to have one mean free path λ, which isn't calculated. Correlations that make electrons heavier are left out."], "values": {"plasma_frequency_eV": 5.66, "rms_fermi_velocity_1e5_m_per_s": 6.48, "resistivity_times_mean_free_path_1e-16_ohm_m2": 10.7, "lowest_plasma_frequency_eV": 5.59, "highest_plasma_frequency_eV": 5.7, "resistivity_times_mean_free_path_along_best_axis_1e-16_ohm_m2": 10.2, "resistivity_times_mean_free_path_along_worst_axis_1e-16_ohm_m2": 11.3}, "structure": {"cell": {"a": 7.504, "b": 6.556, "c": 5.076}, "sites": [["Ni", "4c", 0.1061, 0.25, 0], ["Ni", "4c", 0.6457, 0.25, 0], ["Sb", "4d", 0.3733, 0.0886, 0.25], ["As", "4d", 0.122, 0.5764, 0.25]], "relaxed_in": "r²SCAN", "starting_structure": "a calculated one from the Alexandria database"}, "ground_state": {"method": "r²SCAN", "program": "dft", "energy_above_hull_meV_per_atom": 23, "magnetic_order": "none"}, "notes_on_the_results": {"notes": ["The plasma frequency is 5.70 eV along c, 5.68 along a and 5.59 along b, with a root mean square of 5.66. On their own k-mesh, these sums have 0.46 states per eV and atom at the Fermi level.", "The resistivity times λ is 10.2 × 10⁻¹⁶ Ω m² along c, 10.6 along a and 11.3 along b, with a harmonic mean of 10.7."]}, "run_times": {"this_property": ["r²SCAN single point with band energies, 23 runs (16 atoms, 200 k-points): from 17 s (bands at 140 k-points) to 2.1 min (bands at 748 k-points) on 16 vCPUs, summing to 22 min.", "BoltzTraP2, band interpolation and Boltzmann transport, 5 runs (16 atoms, 10 bands): from 4 s (63 irreducible k-points) to 39 s (2,535 irreducible k-points) on 4 vCPUs (AMD EPYC), summing to 63 s.", "BoltzTraP2, band interpolation and Boltzmann transport (16 atoms, 10 bands, 6,729 irreducible k-points): 2.7 min on 32 vCPUs (AMD EPYC).", "Together these used 7.4 vCPU-hours."]}}